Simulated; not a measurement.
{"material": "amorphous As₃₀Se₅₀Te₂₀", "nominal_atomic_percent": {"As": 30.0, "Se": 50.0, "Te": 20.0}, "how_its_cells_were_made": "A learned potential (a NEP) cooled 6 melts of about 100 atoms (starting temperature 1200 K) at 0.7 K/ps, under 0.3 GPa, and another, PET-MAD, annealed them. VASP, in r²SCAN+rVV10 without spin, then relaxed each glass's atoms and volume at 0 K. The melts were cooled under a load, which was chosen to bring six trial glasses near their measured densities. So fast a quench leaves more disorder than a real glass has, and the composition may really crystallise or unmix.", "cell": "Number 3 of 6. One cell's values scatter about the glass's.", "atoms_in_the_cell": {"As": 30, "Se": 50, "Te": 20}, "structure": {"method": "A learned potential's quench, last relaxed in r²SCAN+rVV10 by our DFT code.", "cubic_cell_side_angstrom": 14.521, "positions_angstrom": {"As": [[5.93, 2.32, 0.37], [5.93, 12.43, 7.86], [2.7, 2.67, 11.92], [13.8, 1.9, 10.22], [8.91, 4.1, 12.97], [5.37, 9.71, 0.24], [12.65, 0.59, 4.51], [10.8, 7.19, 11.1], [11.85, 6.98, 7.7], [1.05, 10.28, 6.52], [0.26, 2.4, 14.45], [10.73, 12.11, 0.14], [8.47, 6.45, 6.5], [8.86, 9.95, 6.8], [12.29, 10.88, 5.26], [3.3, 12.38, 0.68], [12.0, 0.83, 13.63], [3.88, 10.54, 4.07], [4.8, 14.1, 12.64], [11.7, 8.79, 1.78], [8.76, 2.05, 10.18], [0.95, 10.3, 10.46], [6.6, 10.23, 10.86], [14.19, 3.51, 3.09], [9.4, 13.62, 5.23], [5.45, 6.26, 1.9], [9.66, 12.46, 10.98], [2.41, 3.95, 9.81], [12.76, 9.31, 12.24], [8.34, 1.35, 2.47]], "Se": [[8.7, 6.36, 11.9], [6.59, 0.23, 8.21], [2.84, 13.58, 7.62], [11.15, 10.58, 7.35], [13.75, 2.6, 5.29], [7.9, 4.36, 7.56], [7.96, 0.97, 0.13], [10.45, 1.31, 5.15], [3.44, 10.24, 6.52], [7.12, 3.1, 11.75], [1.19, 1.89, 2.21], [4.89, 9.39, 12.37], [11.3, 14.24, 1.13], [11.36, 8.82, 4.22], [2.85, 12.66, 12.79], [12.44, 2.8, 0.52], [0.85, 2.67, 8.51], [11.32, 5.48, 9.5], [13.45, 9.1, 9.89], [6.06, 2.18, 2.77], [5.01, 11.84, 10.01], [4.01, 0.81, 0.03], [1.24, 5.24, 3.73], [6.52, 5.58, 3.93], [11.63, 12.55, 12.46], [8.0, 11.45, 12.48], [10.71, 5.64, 6.04], [4.15, 4.53, 12.55], [13.95, 5.84, 7.13], [3.02, 9.93, 0.83], [8.71, 8.03, 8.31], [5.71, 12.09, 0.59], [3.89, 4.41, 1.77], [8.31, 14.44, 11.34], [7.31, 5.1, 0.72], [8.18, 11.65, 8.36], [13.87, 7.71, 1.64], [12.66, 10.84, 0.94], [8.7, 10.37, 1.55], [10.92, 12.33, 3.88], [7.91, 13.67, 3.31], [10.52, 3.03, 11.47], [0.5, 9.88, 12.83], [4.31, 1.23, 10.84], [12.45, 6.92, 12.83], [14.35, 0.2, 13.53], [13.77, 3.69, 11.75], [3.51, 7.78, 3.71], [6.28, 10.65, 4.66], [14.31, 12.36, 9.81]], "Te": [[11.36, 13.99, 8.27], [2.65, 7.6, 9.3], [0.74, 5.76, 10.7], [0.93, 12.99, 3.54], [7.45, 8.85, 3.24], [13.79, 6.86, 4.14], [3.69, 4.4, 6.43], [0.75, 10.25, 3.87], [3.07, 1.42, 6.35], [13.55, 13.67, 6.61], [3.65, 13.3, 4.02], [4.97, 6.94, 5.5], [2.64, 5.49, 14.34], [8.73, 8.68, 14.03], [5.8, 0.93, 5.92], [11.64, 2.17, 8.59], [1.82, 13.91, 9.92], [5.53, 4.59, 8.49], [9.32, 6.57, 1.25], [1.41, 7.55, 6.84]]}}, "density": {"method": "The volume that VASP's r²SCAN+rVV10 gave after the learned potential's quench.", "known_error": "It was about 4% under the measured density in 32 chalcogenide glasses and films.", "g_per_cm3": 4.74}, "thermal_conductivity": {"method": "Calculated by the harmonic theory of Allen and Feldman, in r²SCAN+rVV10 without spin, by our plane-wave PAW DFT code. That relaxed the cell's atoms again at its volume, to 0.003 eV/Å, and found its force constants by perturbation theory, at 300 eV and Γ. They were interpolated to 4×4×4 wavevectors. The long-ranged forces of the Born charges are left out in this cell, and the levels there are smeared by 0.05 eV. A mode's diffusivity sums its couplings to the others by the heat flux, and we gave that sum's delta function a Gaussian's standard deviation of 0.34 meV, which is four spacings of the lower half of the modes. The modes have Bose–Einstein statistics, and the structure is frozen at every temperature. Anharmonicity, the long free paths of sound waves, any electrons' heat and a film's interfaces are left out.", "known_error": "It usually reads low, and it failed its check on changes. For about 35 chalcogenide glasses and films at room temperature, it gave a median of about 0.75 of the measured value, and 0.6 to 1.15 for eight in ten. Most bulk selenides read about 0.7, as did Ge₂Sb₂Te₅, the best-measured film, while one laboratory's films and two Te-rich glasses mostly read high. It followed the changes among bulk Ge–Ga–Se glasses, but among like tellurides it did worse than assuming none. Other temperatures are unchecked, and many such glasses soften or crystallise below 600 K.", "at_300_k_w_per_m_k": 0.142, "along_x_y_and_z_at_300_k_w_per_m_k": [0.125, 0.166, 0.136], "by_temperature_w_per_m_k": {"100 K": 0.131, "150 K": 0.137, "200 K": 0.14, "250 K": 0.141, "300 K": 0.142, "400 K": 0.143, "500 K": 0.143, "600 K": 0.144}, "notes_on_the_results": {"cautions": ["Its response to a field was very uneven, or off by over 10% by the program's estimate, so it was run again without the field."]}}, "run_times": ["r²SCAN+rVV10 relaxation, perturbation theory with a field and Allen–Feldman sums in our DFT code (100 atoms): 1,078 s on 16 vCPUs (AMD EPYC).", "r²SCAN+rVV10 relaxation, perturbation theory and Allen–Feldman sums in our DFT code (100 atoms): 946 s on 16 vCPUs (AMD EPYC)."]}